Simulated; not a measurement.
{"series": "Ions by the loss of SiH3 from MMe(SiH3), in the gas", "what_changes": "the central atom, M", "about": "These values are gathered from the members' own records, and the series may have further members that aren't given here. A pair of members is compared in the methods that have both. The methods disagree on it if two put it in opposite orders, each by more than any stated margin, and it's otherwise too close to tell if one is within that margin. Signs are counted likewise. A percentage is null where the mean size is within the margin. Agreement between methods doesn't show that they're right.", "quantities": [{"quantity": "the threshold at 0 K of dissociative attachment, with the electron on what is lost, in eV", "methods_and_checks": ["A threshold is the least energy that an electron has to bring for the parts at rest, with no barrier or resonance calculated, and a negative one means that the step gives out energy. Single points in PySCF, in a triple-zeta basis with diffuse functions (quadruple zeta for CCSD(T)), on ωB97X-D3(BJ) structures, with a shared spin–orbit shift and, unless the value is vertical, zero-point energy. A member may never have been made. Each ion has the lowest form that any start reached. Other isomers weren't searched for, and may lie lower. Thresholds of attachment aren't checked against measurements."], "members": [{"member": "e⁻ + ZnMe(SiH3) → ZnMe + SiH3⁻", "ωB97M-V": 1.58, "PBE0-D3(BJ)": 1.57, "r²SCAN-D4": 1.55, "B2GP-PLYP-D3(BJ)": 1.68, "CCSD(T)": 1.65}, {"member": "e⁻ + AlMe(SiH3) → AlMe + SiH3⁻", "ωB97M-V": -0.13, "PBE0-D3(BJ)": 0.28, "r²SCAN-D4": 0.36, "B2GP-PLYP-D3(BJ)": 0.22, "CCSD(T)": 0.02}, {"member": "e⁻ + InMe(SiH3) → InMe + SiH3⁻", "ωB97M-V": -0.32, "PBE0-D3(BJ)": -0.17, "r²SCAN-D4": -0.14, "B2GP-PLYP-D3(BJ)": -0.18, "CCSD(T)": -0.36}, {"member": "e⁻ + SiMe(SiH3) → SiMe + SiH3⁻", "ωB97M-V": 1.18, "PBE0-D3(BJ)": 1.21, "r²SCAN-D4": 1.13, "B2GP-PLYP-D3(BJ)": 1.29, "CCSD(T)": 1.19}, {"member": "e⁻ + GeMe(SiH3) → GeMe + SiH3⁻", "ωB97M-V": 0.95, "PBE0-D3(BJ)": 1.05, "r²SCAN-D4": 0.99, "B2GP-PLYP-D3(BJ)": 1.15, "CCSD(T)": 1.02}, {"member": "e⁻ + SnMe(SiH3) → SnMe + SiH3⁻", "ωB97M-V": 0.75, "PBE0-D3(BJ)": 0.85, "r²SCAN-D4": 0.78, "B2GP-PLYP-D3(BJ)": 0.96, "CCSD(T)": 0.8}, {"member": "e⁻ + SeMe(SiH3) → SeMe + SiH3⁻", "ωB97M-V": 1.66, "PBE0-D3(BJ)": 1.75, "r²SCAN-D4": 1.72, "B2GP-PLYP-D3(BJ)": 1.85, "CCSD(T)": 1.73}, {"member": "e⁻ + TeMe(SiH3) → TeMe + SiH3⁻", "ωB97M-V": 1.14, "PBE0-D3(BJ)": 1.27, "r²SCAN-D4": 1.2, "B2GP-PLYP-D3(BJ)": 1.35, "CCSD(T)": 1.18}], "agreement": {"margin": 0.05, "all methods": {"on_each_member's_sign": {"agree": 7, "disagree": 1}, "on_each_pair's_order": {"agree": 27, "disagree": 0, "too_close_to_tell": 1}}, "PBE0-D3(BJ) against ωB97M-V": {"on_each_member's_sign": {"agree": 7, "disagree": 1}, "on_each_pair's_order": {"agree": 27, "disagree": 0, "too_close_to_tell": 1}, "mean_difference": 0.125, "mean_absolute_difference_as_percent_of_the_mean_size": 13.2, "mean_absolute_difference_in_changes_between_members_as_percent_of_their_mean_size": 15.3}, "r²SCAN-D4 against ωB97M-V": {"on_each_member's_sign": {"agree": 7, "disagree": 1}, "on_each_pair's_order": {"agree": 27, "disagree": 0, "too_close_to_tell": 1}, "mean_difference": 0.0975, "mean_absolute_difference_as_percent_of_the_mean_size": 12.2, "mean_absolute_difference_in_changes_between_members_as_percent_of_their_mean_size": 20.7}, "B2GP-PLYP-D3(BJ) against ωB97M-V": {"on_each_member's_sign": {"agree": 7, "disagree": 1}, "on_each_pair's_order": {"agree": 27, "disagree": 0, "too_close_to_tell": 1}, "mean_difference": 0.189, "mean_absolute_difference_as_percent_of_the_mean_size": 19.6, "mean_absolute_difference_in_changes_between_members_as_percent_of_their_mean_size": 10.3}, "CCSD(T) against ωB97M-V": {"on_each_member's_sign": {"agree": 7, "disagree": 0, "too_close_to_tell": 1}, "on_each_pair's_order": {"agree": 27, "disagree": 0, "too_close_to_tell": 1}, "mean_difference": 0.0525, "mean_absolute_difference_as_percent_of_the_mean_size": 6.5, "mean_absolute_difference_in_changes_between_members_as_percent_of_their_mean_size": 7.3}}}, {"quantity": "the threshold at 0 K of dissociative ionisation, in eV", "methods_and_checks": ["A threshold is the least energy that an electron has to bring for the parts at rest, with no barrier or resonance calculated, and a negative one means that the step gives out energy. Single points in PySCF, in a triple-zeta basis with diffuse functions (quadruple zeta for CCSD(T)), on ωB97X-D3(BJ) structures, with a shared spin–orbit shift and, unless the value is vertical, zero-point energy. A member may never have been made. Each ion has the lowest form that any start reached. Other isomers weren't searched for, and may lie lower. The check that follows covers only the members that are marked as within it. On 16 measured thresholds of dissociative ionisation (of halomethanes, three hydrides and three carbonyls), ωB97M-V is off by a mean of 0.25 eV (2.1%), which passes the limit of 3% that was set beforehand, as do its trends."], "members": [{"member": "e⁻ + ZnMe(SiH3) → ZnMe⁺ + SiH3 + 2 e⁻", "ωB97M-V": 10.28, "PBE0-D3(BJ)": 10.19, "r²SCAN-D4": 10.26, "B2GP-PLYP-D3(BJ)": 10.16, "CCSD(T)": 10.26}, {"member": "e⁻ + AlMe(SiH3) → AlMe⁺ + SiH3 + 2 e⁻", "ωB97M-V": 9.06, "PBE0-D3(BJ)": 9.24, "r²SCAN-D4": 9.18, "B2GP-PLYP-D3(BJ)": 9.14, "CCSD(T)": 9.25}, {"member": "e⁻ + InMe(SiH3) → InMe⁺ + SiH3 + 2 e⁻", "ωB97M-V": 8.54, "PBE0-D3(BJ)": 8.44, "r²SCAN-D4": 8.39, "B2GP-PLYP-D3(BJ)": 8.38, "CCSD(T)": 8.44}, {"member": "e⁻ + SiMe(SiH3) → SiMe⁺ + SiH3 + 2 e⁻", "ωB97M-V": 9.42, "PBE0-D3(BJ)": 9.62, "r²SCAN-D4": 9.57, "B2GP-PLYP-D3(BJ)": 9.48, "CCSD(T)": 9.58}, {"member": "e⁻ + GeMe(SiH3) → GeMe⁺ + SiH3 + 2 e⁻", "ωB97M-V": 9.3, "PBE0-D3(BJ)": 9.38, "r²SCAN-D4": 9.39, "B2GP-PLYP-D3(BJ)": 9.35, "CCSD(T)": 9.4}, {"member": "e⁻ + SnMe(SiH3) → SnMe⁺ + SiH3 + 2 e⁻", "ωB97M-V": 8.92, "PBE0-D3(BJ)": 8.95, "r²SCAN-D4": 8.92, "B2GP-PLYP-D3(BJ)": 8.93, "CCSD(T)": 8.95}, {"member": "e⁻ + SeMe(SiH3) → SeMe⁺ + SiH3 + 2 e⁻", "ωB97M-V": 11.95, "PBE0-D3(BJ)": 11.87, "r²SCAN-D4": 11.8, "B2GP-PLYP-D3(BJ)": 11.91, "CCSD(T)": 11.96}, {"member": "e⁻ + TeMe(SiH3) → TeMe⁺ + SiH3 + 2 e⁻", "ωB97M-V": 10.95, "PBE0-D3(BJ)": 10.91, "r²SCAN-D4": 10.78, "B2GP-PLYP-D3(BJ)": 10.89, "CCSD(T)": 10.89}], "agreement": {"margin": 0.05, "all methods": {"on_each_member's_sign": {"agree": 8, "disagree": 0}, "on_each_pair's_order": {"agree": 28, "disagree": 0}}, "PBE0-D3(BJ) against ωB97M-V": {"on_each_member's_sign": {"agree": 8, "disagree": 0}, "on_each_pair's_order": {"agree": 28, "disagree": 0}, "mean_difference": 0.0225, "mean_absolute_difference_as_percent_of_the_mean_size": 1.0, "mean_absolute_difference_in_changes_between_members_as_percent_of_their_mean_size": 10.6}, "r²SCAN-D4 against ωB97M-V": {"on_each_member's_sign": {"agree": 8, "disagree": 0}, "on_each_pair's_order": {"agree": 28, "disagree": 0}, "mean_difference": -0.0162, "mean_absolute_difference_as_percent_of_the_mean_size": 1.1, "mean_absolute_difference_in_changes_between_members_as_percent_of_their_mean_size": 11.5}, "B2GP-PLYP-D3(BJ) against ωB97M-V": {"on_each_member's_sign": {"agree": 8, "disagree": 0}, "on_each_pair's_order": {"agree": 28, "disagree": 0}, "mean_difference": -0.0225, "mean_absolute_difference_as_percent_of_the_mean_size": 0.7, "mean_absolute_difference_in_changes_between_members_as_percent_of_their_mean_size": 7.8}, "CCSD(T) against ωB97M-V": {"on_each_member's_sign": {"agree": 8, "disagree": 0}, "on_each_pair's_order": {"agree": 28, "disagree": 0}, "mean_difference": 0.0388, "mean_absolute_difference_as_percent_of_the_mean_size": 0.9, "mean_absolute_difference_in_changes_between_members_as_percent_of_their_mean_size": 9.3}}}, {"quantity": "the threshold at 0 K of dissociative attachment, with the electron on what remains, in eV", "methods_and_checks": ["A threshold is the least energy that an electron has to bring for the parts at rest, with no barrier or resonance calculated, and a negative one means that the step gives out energy. Single points in PySCF, in a triple-zeta basis with diffuse functions (quadruple zeta for CCSD(T)), on ωB97X-D3(BJ) structures, with a shared spin–orbit shift and, unless the value is vertical, zero-point energy. A member may never have been made. Each ion has the lowest form that any start reached. Other isomers weren't searched for, and may lie lower. Thresholds of attachment aren't checked against measurements."], "members": [{"member": "e⁻ + ZnMe(SiH3) → ZnMe⁻ + SiH3", "ωB97M-V": 2.22, "PBE0-D3(BJ)": 2.14, "r²SCAN-D4": 2.09, "B2GP-PLYP-D3(BJ)": 2.16, "CCSD(T)": 2.17}, {"member": "e⁻ + InMe(SiH3) → InMe⁻ + SiH3", "ωB97M-V": 1.03, "PBE0-D3(BJ)": 0.93, "r²SCAN-D4": 0.83, "B2GP-PLYP-D3(BJ)": 0.96, "CCSD(T)": 0.86}, {"member": "e⁻ + SiMe(SiH3) → SiMe⁻ + SiH3", "ωB97M-V": 1.93, "PBE0-D3(BJ)": 1.62, "r²SCAN-D4": 1.4, "B2GP-PLYP-D3(BJ)": 1.78, "CCSD(T)": 1.73}, {"member": "e⁻ + GeMe(SiH3) → GeMe⁻ + SiH3", "ωB97M-V": 1.69, "PBE0-D3(BJ)": 1.52, "r²SCAN-D4": 1.3, "B2GP-PLYP-D3(BJ)": 1.65, "CCSD(T)": 1.57}, {"member": "e⁻ + SnMe(SiH3) → SnMe⁻ + SiH3", "ωB97M-V": 1.38, "PBE0-D3(BJ)": 1.23, "r²SCAN-D4": 1.01, "B2GP-PLYP-D3(BJ)": 1.37, "CCSD(T)": 1.25}, {"member": "e⁻ + SeMe(SiH3) → SeMe⁻ + SiH3", "ωB97M-V": 1.45, "PBE0-D3(BJ)": 1.43, "r²SCAN-D4": 1.33, "B2GP-PLYP-D3(BJ)": 1.45, "CCSD(T)": 1.38}, {"member": "e⁻ + TeMe(SiH3) → TeMe⁻ + SiH3", "ωB97M-V": 0.97, "PBE0-D3(BJ)": 0.98, "r²SCAN-D4": 0.86, "B2GP-PLYP-D3(BJ)": 1.0, "CCSD(T)": 0.89}], "agreement": {"margin": 0.05, "all methods": {"on_each_member's_sign": {"agree": 7, "disagree": 0}, "on_each_pair's_order": {"agree": 19, "disagree": 0, "too_close_to_tell": 2}}, "PBE0-D3(BJ) against ωB97M-V": {"on_each_member's_sign": {"agree": 7, "disagree": 0}, "on_each_pair's_order": {"agree": 20, "disagree": 0, "too_close_to_tell": 1}, "mean_difference": -0.117, "mean_absolute_difference_as_percent_of_the_mean_size": 7.9, "mean_absolute_difference_in_changes_between_members_as_percent_of_their_mean_size": 22.7}, "r²SCAN-D4 against ωB97M-V": {"on_each_member's_sign": {"agree": 7, "disagree": 0}, "on_each_pair's_order": {"agree": 19, "disagree": 0, "too_close_to_tell": 2}, "mean_difference": -0.264, "mean_absolute_difference_as_percent_of_the_mean_size": 17.3, "mean_absolute_difference_in_changes_between_members_as_percent_of_their_mean_size": 34.8}, "B2GP-PLYP-D3(BJ) against ωB97M-V": {"on_each_member's_sign": {"agree": 7, "disagree": 0}, "on_each_pair's_order": {"agree": 20, "disagree": 0, "too_close_to_tell": 1}, "mean_difference": -0.0429, "mean_absolute_difference_as_percent_of_the_mean_size": 3.4, "mean_absolute_difference_in_changes_between_members_as_percent_of_their_mean_size": 12.5}, "CCSD(T) against ωB97M-V": {"on_each_member's_sign": {"agree": 7, "disagree": 0}, "on_each_pair's_order": {"agree": 20, "disagree": 0, "too_close_to_tell": 1}, "mean_difference": -0.117, "mean_absolute_difference_as_percent_of_the_mean_size": 7.7, "mean_absolute_difference_in_changes_between_members_as_percent_of_their_mean_size": 11.9}}}]}